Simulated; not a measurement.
{"formula": "CoP3", "space_group": "Im-3", "property": "the elastic constants, and the bulk, shear and Young's moduli", "method": {"name": "small strains, starting from the crystal as relaxed in rev-vdW-DF2", "program": "VASP 6.6.1", "run_in": "rev-vdW-DF2", "as_run": ["VASP strained the relaxed crystal, in rev-vdW-DF2."], "in_general": "The cell is strained slightly along each independent direction, its atoms are relaxed, and the elastic constants are read from the stresses, in the ground state's own method and magnetic order. The moduli are Hill's means for a dense polycrystal at 0 K. They say how a perfect crystal gives at first, and nothing of when it yields or breaks. Our DFT code, VASP or ABINIT gives the forces and stresses, and our own scripts fit the constants to them. Outside our DFT code they also relax the atoms, and they correct VASP's stress for its cutoff."}, "notes": ["VASP strained the relaxed crystal, in rev-vdW-DF2."], "structure": {"cell": {"a": 7.709}, "sites": [["Co", "8c", 0.25, 0.25, 0.25], ["P", "24g", 0, 0.1462, 0.3473]], "relaxed_in": "rev-vdW-DF2", "starting_structure": "a measured one from the Crystallography Open Database"}, "values": {"bulk_modulus_in_GPa": 152, "shear_modulus_in_GPa": 119, "Young's_modulus_in_GPa": 283}, "notes_on_the_results": {"notes": ["Elastic constants in GPa (atoms relaxed under strains of about 2%): C₁₁ = 324, C₁₂ = 66.1, C₄₄ = 113.", "A polycrystal, by Hill's mean: bulk modulus 152 GPa, shear modulus 119 GPa, Young's modulus 283 GPa, Poisson's ratio 0.19."]}, "run_times": {"this_calculation": ["The learned potential PET-OMat, finite-difference Hessian to precondition DFT's relaxation, 2 runs (16 atoms): 11 s each on 4 vCPUs (Intel Xeon).", "VASP, rev-vdW-DF2 relaxation in a fixed cell for the elastic constants, 2 runs (16 atoms, 9×9×9 k-mesh, 3 steps): 15 to 17 min each on 32 vCPUs (AMD EPYC).", "Together these used 17 vCPU-hours."]}}